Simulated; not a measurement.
{"formula": "CsK2IrO4", "space_group": "I4/mmm", "property": "refractive index and optical absorption", "method": {"name": "r²SCAN by independent particles, moved to HSE06's gap, without excitons, local fields, phonons or spin–orbit coupling", "program": "dft", "known_error": "We have no test on magnets, and in our tests on 54 other crystals with direct gaps over 1.2 eV, it missed the refractive index measured below the gap by 3% on average."}, "notes": ["Spin–orbit coupling, which is left out, may change the gap and this spectrum.", "The onsets share the error of HSE06's gap. In our one test on a magnet of a 4d or 5d metal HSE06's gap was about 2 eV wider than the measured one, and in 44 magnetic insulators of 3d metals it missed by 0.7 eV on average.", "The remaining notes are on the crystal's structure and ground state.", "With spin–orbit coupling a gap in r²SCAN is usually too narrow, so it needn't be nearer the real one than the gap without.", "The magnetic orders were compared without spin–orbit coupling, which is strong on Ir, and can change which is lowest.", "r²SCAN can choose the wrong magnetic order, or give one to a crystal that really has none."], "caution": "Some of these results are doubtful; see the notes after them.", "values": {"refractive_index_at_long_wavelengths": 1.99, "electronic_permittivity": 3.96, "refractive_index_at_589_nm": 2.12, "refractive_index_at_589_nm_by_polarisation": {"across c": 2.29, "along c": 1.73}, "birefringence_at_long_wavelengths": 0.44, "birefringence_at_589_nm": 0.559, "abbe_number": null, "onset_of_direct_absorption_at_1_per_μm_eV": 2.71, "onset_above_band_gap_eV": 1.07, "onset_of_direct_absorption_at_10_per_μm_eV": 2.75, "direct_absorption_at_589_nm_per_μm": 0.0063, "efficiency_of_an_ideal_solar_cell_0.5_μm_thick_by_direct_absorption_percent": 5.0}, "structure": {"cell": {"a": 6.635, "c": 7.189}, "sites": [["Cs", "2a", 0, 0, 0], ["K", "4d", 0, 0.5, 0.25], ["Ir", "2b", 0, 0, 0.5], ["O", "8h", 0.3029, 0.3029, 0]], "relaxed_in": "r²SCAN", "starting_structure": "a calculated one from the Alexandria database"}, "ground_state": {"method": "r²SCAN", "program": "dft", "energy_above_hull_meV_per_atom": 55, "magnetic_order": "antiferromagnetic"}, "notes_on_the_results": {"notes": ["Every transition is moved up by 1.22 eV, which makes the least direct gap 1.72 eV, as in HSE06. The band gap in HSE06 is 1.64 eV, and without phonons nothing is absorbed between the two.", "The transition across r²SCAN's least direct gap is forbidden or nearly so: its Kane energy 2|p|²/m is under 0.01 eV. The first transition at that point whose mean Kane energy is 1 eV or more lies 2.31 eV higher.", "Direct absorption that is under 1 per μm, but can still matter in a thick piece, begins at the least direct gap of 1.72 eV.", "Some polarisation reaches 1 per μm at 2.41 eV, but from 2.45 to 2.70 eV none does, and only at 2.72 eV do they all. By axis, it is first reached at 2.72 eV across c and 2.41 eV along c. In between, the strongest absorption falls back to 0.18 per μm, at 2.68 eV.", "Up to 9 eV, the mean ε₂, smoothed by 0.1 eV, has 5 peaks, of which the lowest in energy and the most prominent are 1.0 at 2.8 eV, 11 at 4.1 eV, 5.9 at 5.2 eV and 3.3 at 7.7 eV.", "Light of 589 nm lies above the direct gap, so the index there is the real part of a complex one, which we haven't tested and which can change fast with the wavelength. The mean index rises by 0.1533 from 656 to 486 nm, for an Abbe number of 7.3, which doesn't count, since the crystal absorbs at or near those wavelengths.", "Sunlight (AM1.5G) offers 24.2 mA/cm² above the band gap of 1.64 eV, of which a film 500 nm thick on a mirror, with no reflection at its front, absorbs 4.2 by direct transitions. With only the radiative loss of a perfect absorber with that gap, a film's efficiency would be 5.0%. That is as uncertain as the absorption near the edge.", "The shift exceeds the gap that it corrects, so the strength of the absorption near the edge is uncertain. Where that absorption is strong, the index is uncertain too, even at long wavelengths. In a magnet one shift for all transitions is crude, and those within an ion's own shell, which colour many such crystals, are missing. If p, d or f levels of Ir form a band edge, spin–orbit coupling mixes them, which can brighten a weak or forbidden transition, though not one that parity forbids, and can shrink the spread between polarisations.", "A weaker band lies below the main absorption, and the onset at 1 per μm may be either's.", "HSE06 can hold up moments and open a false gap in a compound of a 4d or 5d metal that is really a metal, as many ruthenates and molybdates are.", "The remaining notes are on the crystal's structure and ground state.", "Without a U, the gap in r²SCAN of a compound with moments on an open d shell can be several times too narrow."]}, "run_times": {"this_property": ["HSE06 single point with band energies (16 atoms, 32 k-points, bands at 1 k-point, spin-polarised): 47 s on 16 vCPUs (Intel Xeon).", "r²SCAN single point with independent-particle optics (16 atoms, 128 k-points, 140 bands, k·p interpolation between the k-points, spin-polarised): 3.8 min on 4 vCPUs (Intel Xeon).", "r²SCAN single point with independent-particle optics (16 atoms, 128 k-points, 1 k-point for the optics, 30 empty bands, spin-polarised): 46 s on 4 vCPUs (Intel Xeon).", "Together these used 31 vCPU-minutes."]}}